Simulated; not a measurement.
{"formula": "CuAlS2", "space_group": "P-4m2", "property": "Bader charges", "method": {"name": "r²SCAN, with Bader's analysis of the density", "program": "our DFT code", "known_error": "In our tests on over 100 crystals, our DFT code's and VASP's mean charges of an element differed by 0.01 e in the median, and by about 0.3 e at most, in perchlorates, where our DFT code's match a calculation with all the electrons."}, "notes": ["A Bader charge is not an oxidation state: in a salt it's usually smaller, and in an alloy it also counts how the atoms share the space.", "Our own script averages the atoms' charges, and gives any maximum of the density on a bond between two like atoms of a non-metal or metalloid to those atoms.", "The remaining notes are on the crystal's structure and ground state.", "r²SCAN puts Cu's and Ag's filled d levels too high, so such a compound's gap is typically 0.6 to 1.1 eV too narrow, and can close."], "values": {"mean_charges_e": {"Cu": 0.52, "Al": 2.33, "S": -1.43}, "mean_basin_volumes_Å3": {"Cu": 13.6, "Al": 5.3, "S": 27.2}}, "structure": {"cell": {"a": 3.709, "c": 5.326}, "sites": [["Cu", "1a", 0, 0, 0], ["Al", "1c", 0.5, 0.5, 0.5], ["S", "2g", 0, 0.5, 0.2529]], "relaxed_in": "r²SCAN", "starting_structure": "a calculated one from the Open Quantum Materials Database"}, "ground_state": {"method": "r²SCAN", "program": "our DFT code", "energy_above_hull_meV_per_atom": 13, "magnetic_order": "none"}, "notes_on_the_results": {"notes": ["The remaining notes are on the crystal's structure and ground state.", "The crystal lies 13 meV per atom above another structure of this formula, a measured one (COD 9009930) in space group I-42d."]}, "run_times": {"this_property": ["Our DFT code, r²SCAN single point with Bader charges (4 atoms, 490 k-points): 6 s on 4 vCPUs (AMD EPYC)."]}}